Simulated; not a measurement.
{"formula": "ZrIrB4", "space_group": "Pbam", "property": "relaxed structure and formation energy", "method": {"name": "r²SCAN", "program": "dft", "known_error": "On alloys and other crystals with few anions or none in our tests, it missed measured formation enthalpies by 0.05 eV per atom and volumes by 1.5% on average. Its competing phases and elements may have used any of our builds. Put on one zero, their energies agreed within 0.13 meV per atom in nine of ten, but about one magnetic run in fifty ended in another state."}, "notes": ["A learned potential took the relaxation's first steps, and DFT finished it. No distortion of lower symmetry was looked for, except any that an order of spins or orbitals brings, so the crystal may be unstable against one.", "The values with spin–orbit coupling rest on a further run, with no atom moved. All the others leave it out.", "The hull is built from a list of measured and predicted phases of these elements, in the same method. Most of those were relaxed by a learned potential and then loosely by DFT, which in a few left the potential's cell as it was.", "In our tests the cohesive energies of 22 transition metals missed by 0.4 eV per atom on average, and a compound carries its elements' errors in proportion.", "The states at the Fermi level are averaged over about 0.1 eV.", "A label such as B1 counts that element's sites, in the structure's order.", "The formation energy is relative to ω-Zr (lower in r²SCAN than its usual form), fcc Ir and α-rhombohedral B.", "Our list of phases has no other structure of this formula, so none was compared."], "values": {"formation_energy_eV_per_atom": -0.553, "energy_above_hull_meV_per_atom": 68, "cohesive_energy_eV_per_atom": 6.82, "band_gap_eV": 0.0, "states_at_fermi_level_per_eV_per_atom": 0.32, "unenhanced_sommerfeld_coefficient_mJ_per_K2_per_mol_of_atoms": 0.75, "density_g_per_cm3": 9.34, "volume_Å3_per_atom": 9.68, "magnetic_order": "none", "formation_energy_with_spin_orbit_eV_per_atom": -0.549, "band_gap_with_spin_orbit_eV": 0.0, "states_at_fermi_level_with_spin_orbit_per_eV_per_atom": 0.3, "dimensions_of_bonding": 3, "is_polar": false, "nearest_neighbours_Å": {"B–B": 1.69, "Ir–B": 2.21, "Zr–B": 2.55}, "neighbours": {"Zr": "14 B at 2.55 to 2.74 Å, 4 Ir at 2.91 to 3.13 Å and 5 Zr (2 at 3.44, 1 at 3.71 and 2 at 3.77 Å)", "Ir": "10 B at 2.21 to 2.40 Å, 1 Ir at 2.81 Å and 4 Zr at 2.91 to 3.13 Å", "B1": "3 B (1 at 1.69, 1 at 1.75 and 1 at 1.96 Å), 2 Ir at 2.27 Å and 4 Zr (2 at 2.67 and 2 at 2.70 Å)", "B2": "3 B (2 at 1.75 and 1 at 1.76 Å), 4 Ir (2 at 2.37 and 2 at 2.40 Å) and 2 Zr at 2.55 Å", "B3": "3 B (1 at 1.70, 1 at 1.75 and 1 at 1.83 Å), 2 Ir at 2.31 Å and 4 Zr (2 at 2.65 and 2 at 2.68 Å)", "B4": "3 B (1 at 1.69, 1 at 1.83 and 1 at 1.96 Å), 2 Ir at 2.21 Å and 4 Zr (2 at 2.63 and 2 at 2.74 Å)"}, "lowest_mixture_of_other_formulas": [{"formula": "ZrB2", "space_group": "P6/mmm", "share_of_atoms": 0.5, "formation_energy_eV_per_atom": -1.063, "structure_is_from": "the Materials Project"}, {"formula": "Ir4B5", "space_group": "P2_1/m", "share_of_atoms": 0.375, "formation_energy_eV_per_atom": -0.238, "structure_is_from": "our own calculations"}, {"formula": "B", "share_of_atoms": 0.125}], "energy_above_that_mixture_meV_per_atom": 68}, "structure": {"cell": {"a": 5.902, "b": 11.449, "c": 3.437}, "sites": [["Zr", "4g", 0.1287, 0.1476, 0], ["Ir", "4g", 0.1415, 0.4016, 0], ["B", "4h", 0.0303, 0.6932, 0.5], ["B", "4h", 0.1171, 0.5473, 0.5], ["B", "4h", 0.1299, 0.968, 0.5], ["B", "4h", 0.1989, 0.8121, 0.5]], "relaxed_in": "r²SCAN", "before_relaxation": {"source": "a calculated one from the Alexandria database", "space_group": "Pbam", "cell": {"a": 5.931, "b": 11.494, "c": 3.46}, "sites": [["Zr", "4g", 0.1269, 0.1458, 0], ["Ir", "4g", 0.139, 0.3996, 0], ["B", "4h", 0.034, 0.6926, 0.5], ["B", "4h", 0.1178, 0.547, 0.5], ["B", "4h", 0.13, 0.9676, 0.5], ["B", "4h", 0.1962, 0.8131, 0.5]]}}, "notes_on_the_results": {"notes": ["No lower state came from starting with parallel or opposed spins."]}, "run_times": {"relaxation_and_ground_state": ["The learned potential PET-MAD, first guess at the structure, which DFT may not use (24 atoms): 15 s on 4 vCPUs (Intel Xeon).", "r²SCAN single point, 3 runs (24 atoms): from 25 s (144 k-points, light settings) to 35 s (48 k-points, spin-polarised) on 4 vCPUs (Intel Xeon), summing to 87 s.", "r²SCAN single point, 9 runs: from 7 s to 35 s (both of those: 24 atoms, 150 k-points, spin-polarised, light settings) on 16 vCPUs, summing to 2.2 min.", "r²SCAN relaxation (24 atoms, 180 k-points, 7 steps): 15 s on 16 vCPUs (AMD EPYC).", "r²SCAN single point with band energies (24 atoms, 210 k-points, bands at 176 k-points): 11 s on 16 vCPUs (AMD EPYC).", "r²SCAN single point with density of states (24 atoms, 135 k-points, 1,080-point k-mesh for the density of states): 11 s on 16 vCPUs (AMD EPYC).", "r²SCAN+SOC single point with density of states (24 atoms, 135 k-points, 1,080-point k-mesh for the density of states): 59 s on 16 vCPUs (AMD EPYC).", "Together these used 68 vCPU-minutes."]}}